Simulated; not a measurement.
{"formula": "BaGdAgPo3", "space_group": "Cmcm", "property": "orbital make-up of the electronic states", "method": {"name": "r²SCAN+rVV10, with Löwdin's projections of the states", "program": "our DFT code", "known_error": "In our tests on 61 crystals, our DFT code and VASP agreed within 0.05 eV on a centre and 1 point on a share nine times in ten, but another choice of orbitals often changes a share by 10 to 60% of itself, and typically moves a centre by 0.1 eV, or by 0.3 for an early metal's d and 0.7 for a metal's p."}, "notes": ["Our DFT code projects the states on free atoms' orbitals, made orthogonal by Löwdin's method, and our own script averages over energy, so counts and shares are approximate.", "A shell's centre is the mean energy of the middle 80% of its filled states, over all its element's atoms, and its marks are the means around their 10% and 90% points. Its count includes its share of the bonds, so a formally empty shell has one too.", "r²SCAN puts Gd's filled 4f states about 3 eV too high, and its empty ones too low.", "Energies are from the valence-band top, and states are counted down to −12 eV, or −17 for Ba 5p, Gd 5d and Po 6p. A shell may have gaps between its marks, so its centre is a mean and needn't be a level. Weight in a distant band can pull a mark far out, and the centre too.", "The shares of the highest filled and the lowest empty state are means over any states that are degenerate with them. Those within 0.3 eV can differ, since a flatter band nearby can outweigh that state.", "The rest of the states lies in shells that aren't named, such as most elements' outer s, or in no orbital, as between the atoms. Most metals' empty p shells aren't projected on, so their neighbours' counts and shares take in part of that weight.", "The empty d shell of Ba is projected on for the shares, and not for the counts.", "The d shells of Ba and Gd are wide enough to take in part of the neighbours' states, so their weight in the filled states can be too high.", "These states are calculated without spin–orbit coupling, which would split Ba 5p, Gd 4f and Po 6p, and could mix or swap the make-up of the band edges.", "The remaining notes are on the crystal's structure and ground state.", "Nearly all the compounds of Po from which the hull is built are copies of like elements' compounds, so a missing competing phase is likelier than usual.", "The ground state's band edges weren't searched for again with spin–orbit coupling, so its gap with that may be too wide. The ground state's two gaps alone don't show whether spin–orbit coupling has inverted the bands.", "Without spin–orbit coupling, the gap in r²SCAN+rVV10 of a compound of Pb, Bi or Po can be far wider than the real one, as it is in PbTe and Bi₂Te₃.", "With spin–orbit coupling a gap in r²SCAN+rVV10 is usually too narrow, unless the bands are inverted, so it needn't be nearer the real one than the gap without.", "r²SCAN+rVV10 can choose the wrong magnetic order, or give one to a crystal that really has none."], "caution": "The crystal's structure or ground state is in some doubt; see the notes after the results.", "values": {"filled_shells": {"Ba 5p": {"electrons_per_atom": 6.0, "centre_eV": -13.89, "lower_mark_eV": -14.1, "upper_mark_eV": -13.1}, "Gd 5d": {"electrons_per_atom": 1.9, "centre_eV": -2.64, "lower_mark_eV": -9.3, "upper_mark_eV": -1.2}, "Gd 4f": {"electrons_per_atom": 7.1, "centre_eV": -5.8, "lower_mark_eV": -5.8, "upper_mark_eV": -5.8}, "Ag 4d": {"electrons_per_atom": 9.8, "centre_eV": -4.44, "lower_mark_eV": -4.7, "upper_mark_eV": -2.9}, "Po 6p": {"electrons_per_atom": 4.8, "centre_eV": -2.24, "lower_mark_eV": -4.2, "upper_mark_eV": -0.9}}, "shares_within_0.3_eV_of_the_valence_band_top_percent": {"Po 6p": 81, "Ag 4d": 7, "Gd 4f": 5, "Gd 5d": 3, "Ba 5d": 3, "the rest": 2}, "shares_within_0.3_eV_of_the_conduction_band_bottom_percent": {"Gd 4f": 40, "Gd 5d": 34, "Ba 5d": 17, "Po 6p": 3, "Ag 4d": 1, "the rest": 5}, "shares_of_the_highest_filled_state_percent": {"Po 6p": 84, "Ag 4d": 7, "Gd 4f": 7, "Ba 5d": 1, "the rest": 2}, "shares_of_the_lowest_empty_state_percent": {"Gd 5d": 57, "Ba 5d": 30, "Po 6p": 4, "Ag 4d": 2, "the rest": 8}}, "structure": {"cell": {"a": 4.612, "b": 15.275, "c": 11.734}, "sites": [["Ba", "4c", 0, 0.2416, 0.25], ["Gd", "4a", 0, 0, 0], ["Ag", "4c", 0, 0.533, 0.25], ["Po", "4c", 0, 0.9181, 0.25], ["Po", "8f", 0, 0.3579, 0.5505]], "relaxed_in": "r²SCAN+rVV10", "starting_structure": "a guess, made by putting other elements into another crystal's structure, with its cell estimated from like compounds, by learned potentials and a fit to DFT's volumes"}, "ground_state": {"method": "r²SCAN+rVV10", "program": "our DFT code", "energy_above_hull_meV_per_atom": 0, "magnetic_order": "antiferromagnetic", "kind_of_order_is_decided_in_this_method": false}, "notes_on_the_results": {"notes": ["The highest energy at which Ba 5p holds most of the states is −13.73 eV, and the next band begins 0.45 eV above that.", "The remaining notes are on the crystal's structure and ground state.", "The magnetic order is undecided, since the lowest states are too close to rank with confidence.", "The gap depends on the order: in r²SCAN+rVV10 and on the same k-points, another state, with a net moment of 7.0 μB per formula unit, has a gap that is 0.28 eV narrower."]}, "run_times": {"this_property": ["Our DFT code, r²SCAN+rVV10 single point with density of states, 2 runs (24 atoms, 48 k-points, 280-point k-mesh for the density of states, spin-polarised): 5.5 to 7.7 min each on 16 vCPUs (Intel Xeon).", "Of these, the runs added for the analysis of the shells (methods run: r²SCAN+rVV10) used 88 vCPU-minutes.", "Of these, the runs added for the analysis of the band edges (methods run: r²SCAN+rVV10) used 2.0 vCPU-hours.", "A calculation may also rest on runs that weren't added for it."]}}